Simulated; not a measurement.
{"formula": "CaLa2N", "space_group": "P-3m1", "property": "orbital make-up of the electronic states", "method": {"name": "r²SCAN+rVV10, with Löwdin's projections of the states", "program": "our DFT code", "known_error": "In our tests on 61 crystals, our DFT code and VASP agreed within 0.05 eV on a centre and 1 point on a share nine times in ten, but another choice of orbitals often changes a share by 10 to 60% of itself, and typically moves a centre by 0.1 eV, or by 0.3 for an early metal's d and 0.7 for a metal's p."}, "notes": ["Our DFT code projects the states on free atoms' orbitals, made orthogonal by Löwdin's method, and our own script averages over energy, so counts and shares are approximate.", "A shell's centre is the mean energy of the middle 80% of its filled states, over all its element's atoms, and its marks are the means around their 10% and 90% points. Its count includes its share of the bonds, so a formally empty shell has one too.", "What a shell has below the lowest energy that is counted, as in the 2s bands of N, O and F, is left out, so its count can be short.", "Energies are from the Fermi level, and states are counted down to −12 eV. A shell may have gaps between its marks, so its centre is a mean and needn't be a level. Weight in a distant band can pull a mark far out, and the centre too.", "Densities of states are of both spins, and are converged to about 5%, except beside narrow peaks and in dips. Those at the Fermi level are averaged over about 0.1 eV, so beside a steep edge they take in its tail.", "The rest of the states lies in shells that aren't named, such as most elements' outer s, or in no orbital, as between the atoms. Most metals' empty p shells aren't projected on, so their neighbours' counts and shares take in part of that weight.", "The empty d shell of Ca is projected on for the shares, and not for the counts.", "The d shells of Ca and La are wide enough to take in part of the neighbours' states, so their weight in the filled states and at the Fermi level can be too high.", "The f shell of La is empty in the free atom, so its count is mixed in from other states, and its weight in the filled states and at the Fermi level depends much on the projection.", "The remaining notes are on the crystal's structure and ground state.", "r²SCAN+rVV10 can give a metal moments that are too large, or that the real one lacks, and can choose the wrong order."], "values": {"filled_shells": {"La 5d": {"electrons_per_atom": 1.9, "centre_eV": -1.81, "lower_mark_eV": -3.6, "upper_mark_eV": -0.3}, "La 4f": {"electrons_per_atom": 0.2, "centre_eV": -2.02, "lower_mark_eV": -3.7, "upper_mark_eV": -0.3}, "N 2p": {"electrons_per_atom": 3.9, "centre_eV": -3.3, "lower_mark_eV": -3.8, "upper_mark_eV": -2.6}}, "states_at_the_fermi_level_per_eV_per_atom": 0.42, "mean_states_per_eV_per_atom_in_ranges_from_the_fermi_level": {"−1.5 to 0 eV": 0.67, "−0.3 to 0 eV": 0.48, "0 to 0.3 eV": 0.8, "0 to 1.5 eV": 1.16}, "shares_at_the_fermi_level_percent": {"La 5d": 54, "Ca 3d": 18, "La 4f": 7, "N 2p": 3, "the rest": 17}, "states_at_the_fermi_level_per_eV_per_atom_of_its_element": {"Ca 3d": 0.31, "La 5d": 0.45, "La 4f": 0.058, "N 2p": 0.055}}, "structure": {"cell": {"a": 3.752, "c": 9.796}, "sites": [["Ca", "1a", 0, 0, 0], ["La", "2d", "1/3", "2/3", 0.3578], ["N", "1b", 0, 0, 0.5]], "relaxed_in": "r²SCAN+rVV10", "starting_structure": "a calculated one from the Alexandria database"}, "ground_state": {"method": "r²SCAN+rVV10", "program": "our DFT code", "energy_above_hull_meV_per_atom": 39, "magnetic_order": "ferromagnetic", "kind_of_order_is_decided_in_this_method": false}, "notes_on_the_results": {"notes": ["Within 1.5 eV of the Fermi level the density of states, per eV and atom and averaged over about 0.1 eV, is highest (1.57) at +0.90 eV. Within 1.5 eV of the Fermi level it is lowest (0.20) at the lower end of that range."]}, "run_times": {"this_property": ["Our DFT code, r²SCAN+rVV10 single point with density of states, 2 runs (4 atoms, 484 k-points, 2,800-point k-mesh for the density of states, spin-polarised): 23 s each on 16 vCPUs (AMD EPYC).", "Of these, the runs added for the analysis of the shells (methods run: r²SCAN+rVV10) used 6.1 vCPU-minutes.", "Of these, the runs added for the analysis of the Fermi level (methods run: r²SCAN+rVV10) used 6.1 vCPU-minutes.", "A calculation may also rest on runs that weren't added for it."]}}